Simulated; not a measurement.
{"formula": "ZrO2", "space_group": "P2_1/c", "property": "point defect", "of": {"defect": "O vacancy", "site": ["O", "4e", 0.4311, 0.1671, 0.6554]}, "method": {"name": "DD-RSH-CAM supercell at one k-point, with the atoms held where r²SCAN left them after a search in PBEsol, and corrected for its size", "program": "VASP 6.6.1, with our DFT code for the band gap and the permittivities, and pydefect 0.10.1 for the correction", "known_error": "Seven anion vacancies' levels were 0.2 eV from measured ones on average."}, "notes": ["VASP then ran DD-RSH-CAM on three of the defect's structures and on the perfect cell, with the atoms held. Those are the states that were stable in r²SCAN or might become so, and the hybrid hasn't tested any other charge. The valence-band top is the perfect cell's highest level, moved by r²SCAN's step from its k-point to the true top, and the gap of 6.2 eV is DD-RSH-CAM's by our DFT code. DD-RSH-CAM's share of exact exchange falls from 100% at short range to 21% at long range, which is the inverse of the crystal's electronic permittivity, and is half way between at 0.3 Å. Where a band edge is made of d levels whose shell isn't full, DD-RSH-CAM's gap can be far too wide: by 1 to 3 eV in the monoxides from MnO to NiO (Liu et al., 2020, J. Phys.: Condens. Matter 32, 015502). In our tests it is 0.7 eV too wide in TiO₂, whose shell is empty, and in LiCoO₂, whose cobalt has no moment, it is 6.5 eV where HSE06 gives 4.2.", "The remaining notes are on the crystal's structure and ground state.", "The gap in r²SCAN is typically 20 to 30% too narrow, by our tests."], "caution": "Some of these results are doubtful; see the notes after them.", "structure": {"cell": {"a": 5.154, "b": 5.226, "c": 5.331, "beta": 99.41}, "sites": [["Zr", "4e", 0.2239, 0.0421, 0.2903], ["O", "4e", 0.0503, 0.7573, 0.0222], ["O", "4e", 0.4311, 0.1671, 0.6554]], "relaxed_in": "r²SCAN", "starting_structure": "a calculated one from the Open Quantum Materials Database"}, "values": {"host_band_gap_eV": 6.16, "stable_charges": [2, 1, 0], "further_charges_may_be_stable": true, "transition_levels": [{"charges": "+2/+1", "above_valence_band_eV": 4.26, "below_conduction_band_eV": 1.9}, {"charges": "+1/0", "above_valence_band_eV": 4.78, "below_conduction_band_eV": 1.38}]}, "ground_state": {"method": "r²SCAN", "program": "our DFT code", "energy_above_hull_meV_per_atom": 0, "magnetic_order": "none"}, "notes_on_the_results": {"notes": ["Charges from +2 to 0 were calculated, in a supercell of 72 atoms whose images lie 9.6 Å apart. There, at one mean-value k-point, away from Γ, VASP relaxed seven defect structures with PBEsol, and then, with r²SCAN, the best at each charge that the defect held. A relaxation stops, often at its first step in the second functional, once it is predicted to gain under 4 meV more in the first or 8 meV in the second, and that gain is counted. One that runs out of steps may have up to 50 meV left. The size correction (after Kumagai and Oba) uses a static permittivity of 17 to 23 by axis. Of two sites it is on the one that is lowest at a charge of +2, by 0.72 eV in PBEsol. Its other charges were started only there, and on another site its levels may differ.", "As the Fermi level rises through the gap, the defect's charge goes from +2 to +1, then 0. (+2/+1) lies 4.26 eV above the valence-band top and 1.90 eV below the conduction-band bottom. (+1/0) lies 4.78 eV above the valence-band top and 1.38 eV below the conduction-band bottom. No negative state was found to be stable in the gap.", "Counting from the valence-band top, the study from r²SCAN's energies, in HSE06's gap of 5.2 eV, has (+2/+1) at 3.55 eV; (+1/0) at 4.09 eV. That puts (+2/+1) 1.66 eV and (+1/0) 1.12 eV below HSE06's conduction-band bottom.", "At a charge of +2, its 3 nearest Zr (at first 2.05 to 2.16 Å away) move about 0.2 Å outwards. At a charge of +1, with one unpaired electron and 77% of the atoms' spin on three Zr, its 3 nearest Zr (at first 2.05 to 2.16 Å away) move about 0.1 Å outwards. At a charge of 0, its 3 nearest Zr (at first 2.05 to 2.16 Å away) move by under 0.05 Å on average.", "No run was made at a negative charge, since the search stops where PBEsol shows no level of the defect's own for more electrons, so such a state isn't ruled out.", "The remaining notes are on the crystal's structure and ground state.", "The crystal's relaxation moved far from the starting structure."]}, "run_times": {"this_property": ["Our DFT code, r²SCAN DFPT permittivity and Born charges with their ground state (12 atoms, 72 k-points, further k-points of its own for the field's response): 11 s on 16 vCPUs (AMD EPYC).", "Our DFT code, RPA@r²SCAN dielectric matrix at one q-point with its ground state (12 atoms, 4 k-points, 1,272 empty bands, 150 eV screening cutoff): 13 s on 16 vCPUs (AMD EPYC).", "Our DFT code, DD-RSH-CAM single point (12 atoms, 40 k-points): 21 s on 16 vCPUs (AMD EPYC).", "Our DFT code, DD-RSH-CAM's screened stand-in single point with band energies (12 atoms, 40 k-points, bands at 3 k-points): 42 s on 16 vCPUs (Intel Xeon).", "Our DFT code, r²SCAN single point (12 atoms, 72 k-points): 22 s on 4 vCPUs (Intel Xeon).", "Our DFT code, HSE06 single point with band energies (12 atoms, 40 k-points, bands at 3 k-points): 31 s on 16 vCPUs (AMD EPYC).", "Our DFT code, r²SCAN single point with band energies (12 atoms, 126 k-points, bands at 4 k-points): 12 s on 4 vCPUs (Intel Xeon).", "Our DFT code, r²SCAN DFPT Γ-point phonons, permittivity and Born charges with their ground state (12 atoms, 72 k-points, further k-points of its own for the field's response): 23 s on 16 vCPUs (AMD EPYC).", "pydefect, finite-size charge corrections, 9 runs: 2 to 3 s each on 4 vCPUs, summing to 20 s.", "Its runs, timed or not, include those on the perfect crystal, and the semilocal search for the defect's structures."]}}